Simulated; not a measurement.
{"formula": "Ag2MgSiTe4", "space_group": "I-42m", "property": "infrared spectrum", "method": {"name": "r²SCAN+rVV10, from the harmonic vibrations at Γ and the Born charges, with the response to a field in r²SCAN", "program": "dft", "known_error": "In our tests of r²SCAN on 200 measured infrared and Raman lines of 41 crystals, half of the frequencies were within 1.6% and nine in ten within 7%, soft ones worst, but no intensity was compared with a measurement."}, "notes": ["By symmetry, the optical modes are 2A1 + 2B1, seen in Raman spectra alone; 4B2 + 6E, seen in both Raman and infrared spectra; and A2, seen in neither.", "The lines are at their harmonic, transverse frequencies. Stability away from Γ wasn't calculated. Only some are described one by one, mostly the strongest. Intensities are areas, averaged over directions and for a mole of the formula as it's written. A relative one has the largest as 100. Brackets give the direction of the field that is absorbed. Only the main shares of the kinetic energy are given. A line with no motion named may still stretch bonds.", "The values leave out spin–orbit coupling.", "The remaining notes are on the crystal's structure and ground state.", "r²SCAN+rVV10 puts Cu's and Ag's filled d levels too high, so such a compound's gap is typically 0.6 to 1.1 eV too narrow, and can close.", "With spin–orbit coupling a gap in r²SCAN+rVV10 is usually too narrow, so it needn't be nearer the real one than the gap without."], "structure": {"cell": {"a": 6.265, "c": 12.552}, "sites": [["Ag", "4d", 0, 0.5, 0.25], ["Mg", "2a", 0, 0, 0], ["Si", "2b", 0, 0, 0.5], ["Te", "8i", 0.2296, 0.2296, 0.3799]], "relaxed_in": "r²SCAN+rVV10", "starting_structure": "a calculated one, made by putting other elements into a structure from the Materials Project or the Crystallography Open Database and relaxing it with the learned potential PET-OMat"}, "values": {"infrared_active_lines": 10, "strongest_line_cm-1": 227, "its_intensity_km_per_mol": 665, "total_intensity_km_per_mol": 1515, "highest_polar_longitudinal_frequency_cm-1": 366, "lines": [{"frequency_cm-1": 31, "symmetry": "E (⊥ c)", "relative_intensity": 0, "raman_active": true, "kinetic_energy": "Te 61%, Ag 30%"}, {"frequency_cm-1": 115, "symmetry": "B2 (∥ c)", "relative_intensity": 6, "raman_active": true, "kinetic_energy": "Ag 71%, Te 27%"}, {"frequency_cm-1": 126, "symmetry": "E (⊥ c)", "relative_intensity": 3, "raman_active": true, "kinetic_energy": "Te 51%, Ag 47%"}, {"frequency_cm-1": 140, "symmetry": "E (⊥ c)", "relative_intensity": 7, "raman_active": true, "kinetic_energy": "Te 63%, Ag 37%"}, {"frequency_cm-1": 227, "symmetry": "E (⊥ c)", "relative_intensity": 100, "raman_active": true, "kinetic_energy": "Mg 87%"}, {"frequency_cm-1": 228, "symmetry": "B2 (∥ c)", "relative_intensity": 4, "raman_active": true, "kinetic_energy": "Mg 76%, Te 21%"}, {"frequency_cm-1": 329, "symmetry": "E (⊥ c)", "relative_intensity": 54, "raman_active": true, "kinetic_energy": "Si 88%", "motion": "stretches Si–Te"}, {"frequency_cm-1": 354, "symmetry": "B2 (∥ c)", "relative_intensity": 53, "raman_active": true, "kinetic_energy": "Si 86%", "motion": "stretches Si–Te"}], "all_absorbing_lines_cm-1": [31, 59, 82, 115, 126, 140, 227, 228, 329, 354], "their_relative_intensities": [0, 0, 0, 6, 3, 7, 100, 4, 54, 53]}, "ground_state": {"method": "r²SCAN+rVV10", "program": "dft", "energy_above_hull_meV_per_atom": 26, "magnetic_order": "none"}, "notes_on_the_results": {"notes": ["The Born charges, as means over directions and each element's atoms, are 1.05 for Ag, 2.12 for Mg, 2.40 for Si and −1.65 for Te."]}, "run_times": {"this_property": ["r²SCAN+rVV10 finite-difference Γ-point phonons with their ground state (8 atoms, 5×5×5 k-mesh): 1.9 min on 16 vCPUs (AMD EPYC).", "r²SCAN DFPT permittivity and Born charges with their ground state (8 atoms, 5×5×5 k-mesh, 6×6×6 k-mesh for the field's response in a reduced basis): 2.2 min on 16 vCPUs (AMD EPYC).", "Together these used 67 vCPU-minutes."]}}